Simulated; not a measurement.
{"material": "A free film of monoclinic (P2₁/c) ZrO2 with (-111) faces, 5 layers of cations thick, at its crystal's own lattice, with 1 × (H2O taken up) on each face of the cell", "series": ["A free film of monoclinic (P2₁/c) ZrO2 with (-111) faces, 5 layers of cations thick, at its crystal's own lattice, with both faces ended alike. What changes is the ending.", "A free film of a compound in the phase monoclinic (P2₁/c) with (-111) faces, 5 layers of cations thick, at its crystal's own lattice, with 1 × (H2O taken up) on each face of the cell. What changes is the compound.", "A free film of monoclinic (P2₁/c) ZrO2 with (-111) faces, 5 layers of cations thick, at its crystal's own lattice, with n × (H2O taken up) on each face of the cell. What changes is the number n.", "A free film of ZrO2 with faces that come from the fluorite cube's {111}, 5 layers of cations thick, at its crystal's own lattice, with 1 × (H2O taken up) on each face of the cell. What changes is the phase and its face."], "method": "Plane-wave PAW DFT in VASP 6.6.1, with static nuclei and a 600 eV cutoff, on a neutral periodic film of Zr20O42H4 with 14 Å of vacuum and a dipole correction. It was cut from the crystal's r²SCAN+rVV10 structure (indexed on a cell of 5.130, 5.234 and 5.291 Å at 90.0°, 99.1° and 90.0°), with a face of 6.760 × 7.328 Å at 63.6°. Energies are on a 1×2 k-mesh that is shifted off Γ. Levels are on a 2×2 one with Γ, which can miss a band's edge, and so are HSE06's energies, as differences from r²SCAN+rVV10's. One-shot HSE06 is HSE06's energy and levels on r²SCAN+rVV10's orbitals, without self-consistency. There is no vibrational energy, substrate or electrode. The learned potential PET-MAD, with an electrostatic term of ours, relaxed 453 arrangements of a face on 1 cut of the crystal, with the inside held, and then 48 whole films. It also relaxed 2 starts made from the forms that like films take at another thickness or strain, in a smaller cell or in a like compound. With steps from PET-MAD, r²SCAN+rVV10 relaxed 3 structures, and this is the lowest that keeps the phase. The others ended +0.05 and +0.06 eV from it. No larger cell was searched, and no other phase unless this film or a like one fell into it. Every atom was free, with no symmetry. The other functionals' values are single points on that structure and on its crystal's. By our own marks, a film keeps its phase if at most a twentieth of its middle layers' bonds break, as few are new, and as vectors they lie within 0.42 Å of the crystal's on average. A bond that moves by over 1.2 Å counts as broken.", "known_errors": ["r²SCAN+rVV10's adsorption energies of water, with no vibrations, against 10 heats measured on oxides' powders: 39% off on average (our mark is 25%), and 10 are too large in size; the changes between them are 59% off (mark 50%), and 26 of 33 go the right way. This missed our marks.", "r²SCAN+rVV10's adsorption energies of water and ammonia, with no vibrations, against 6 from thermal desorption off single faces of TiO2 and MgO: 24% off on average (our mark is 25%), and 5 are too large in size; the changes between them are 40% off (mark 50%), and 6 of 6 go the right way. This met our marks.", "r²SCAN+rVV10's surface energies with water, against 7 measured on powders: 62% off on average (our mark is 25%), and 0 are too large in size; the changes between them are 92% off (mark 50%), and 13 of 17 go the right way. This missed our marks.", "The crystals' ionisation energies in HSE06, one-shot or self-consistent, against 9 from photoemission on oxides and GaN: 7% off on average (our mark is 10%), and 3 are too large in size; the changes between them are 71% off (mark 50%), and 24 of 27 go the right way. This missed our marks.", "A search with twice the effort, from another seed, found a lower form, by over 0.02 J/m², in 3 of 34 films with an ending or moved ions that keep their phase. The largest gain was 0.09 J/m², or 8% of their mean surface energy.", "The records give the forms so found, but a film with no such start may have missed as much.", "With hydrogen on the faces, the levels depend on which of several nearly tied arrangements is lowest. In 33 of our first 94 watered films with several forms, those within 0.1 eV of each other differed by over 0.5 eV in the vacuum's step, and by up to 1.9 eV, or 30% of an ionisation energy.", "In PBEsol, Quantum ESPRESSO's energies for each area differ from VASP's by 1.1% on average, in 82 of our bare films.", "On average over the 319 of our bare ZrO2 films that had both, one-shot HSE06 differs from self-consistent HSE06 by 0.2% in the energy for each area, +0.05 eV (+0.6%) in the ionisation energy and +0.12 eV (+2.4%) in the gap."], "thickness_at_the_crystal's_density_nm": 1.58, "r²SCAN+rVV10_phase": "Of the 50 bonds that its middle has as cut, it has broken 0, and it has made 0 new. As vectors they lie 0.03 Å from the crystal's. The coordination there is 6.7. So it keeps its phase.", "energies": {"about": "The film's energy over that of its crystal and the gases, for the area of its two faces, so it's their mean. The cell takes up 2 H2O, as free molecules at 0 K.", "surface_energy_J_per_m2": {"r²SCAN+rVV10": 0.799, "r²SCAN": 0.639, "PBEsol": 0.608, "LDA": 0.676, "one-shot HSE06": 0.621, "spread_as_percent_of_the_main_value": 24}, "the_compound's_usual_phase": "monoclinic (P2₁/c)", "the_film's_energy_over_that_phase's_crystal_and_the_gases_meV_per_cation": {"r²SCAN+rVV10": 221.4, "r²SCAN": 177.0, "PBEsol": 168.5, "LDA": 187.3, "one-shot HSE06": 172.0}, "coverage": "2.25 × (H2O taken up) per nm²", "energy_of_the_change_from_the_bare_film_eV": {"for": "each (H2O taken up)", "r²SCAN+rVV10": -1.56, "r²SCAN": -1.388, "PBEsol": -1.312, "LDA": -1.71, "one-shot HSE06": -1.17, "methods_agree_on_the_sign": "yes"}}, "r²SCAN+rVV10_stress": {"about": "The film's stress beyond its crystal's, as the mean of its two faces. It's positive where a face would shrink, and x is along the cell's first axis.", "surface_stress_N_per_m": {"xx": 3.06, "yy": 2.53, "xy": 0.5}}, "levels_eV": {"the_top's_vacuum_over_the_bottom's": {"r²SCAN+rVV10": 0.0, "r²SCAN": 0.0, "PBEsol": 0.0, "LDA": 0.0}, "about_the_edges": "Against the vacuum beside each face. The film's own edges are its last filled and first empty levels, wherever in the film they lie. The crystal's edges are those of the bulk, placed by the mean potential at the middle layers' cations, so they leave out surface states and confinement.", "the_film's_own_edges": {"r²SCAN+rVV10": {"top": {"ionisation_energy": 6.5, "electron_affinity": 2.28}, "bottom": {"ionisation_energy": 6.5, "electron_affinity": 2.28}, "gap": 4.22}, "one-shot HSE06": {"top": {"ionisation_energy": 7.23, "electron_affinity": 1.84}, "bottom": {"ionisation_energy": 7.23, "electron_affinity": 1.84}, "gap": 5.39}}, "the_crystal's_edges": {"r²SCAN+rVV10": {"top": {"ionisation_energy": 6.49, "electron_affinity": 2.34}, "bottom": {"ionisation_energy": 6.49, "electron_affinity": 2.34}, "gap": 4.15}, "one-shot HSE06": {"top": {"ionisation_energy": 7.22, "electron_affinity": 1.91}, "bottom": {"ionisation_energy": 7.22, "electron_affinity": 1.91}, "gap": 5.31}}, "change_in_the_crystal's_ionisation_energy_from_the_bare_film_as_the_faces'_mean": {"r²SCAN+rVV10": -0.67, "one-shot HSE06": -0.67, "methods_agree_on_the_sign": "yes"}}, "r²SCAN+rVV10_structure": {"about": "Coordinations are Hoppe's effective ones, with their weighted bond lengths. An anion's charge is Bader's, with its hydrogens'. A face's anions are those down to 1.2 Å under its outer layer of cations.", "space_group_within_0.05_A": "P-1", "its_cut_leaves_two_like_faces": true, "the_crystal": {"coordination": 6.7, "bond_A": 2.143, "bader_charge_e": 2.68, "anions": ["4 O on 3 cations at 2.10 Å, -1.31 e", "4 O on 4 cations at 2.21 Å, -1.36 e"]}, "layers_of_cations_from_the_top": {"coordination": [6.5, 6.8, 6.7, 6.8, 6.5], "bond_A": [2.154, 2.143, 2.142, 2.143, 2.154], "bader_charge_e": [2.66, 2.68, 2.67, 2.68, 2.66]}, "spacings_between_them_A": [3.164, 3.168, 3.168, 3.164], "their_changes_from_the_crystal's_percent": [0.1, 0.2, 0.2, 0.1], "each_face's_anions_and_any_foreign_ones_inside": {"top": ["5 O on 3 cations at 2.14 Å, -1.32 e", "2 O on 4 cations at 2.20 Å, -1.35 e", "2 OH on 2 cations at 2.25 Å, -0.70 e"], "bottom": ["5 O on 3 cations at 2.14 Å, -1.32 e", "2 O on 4 cations at 2.20 Å, -1.35 e", "2 OH on 2 cations at 2.25 Å, -0.70 e"]}, "cell_A": [[6.76, 0.0, 0.0], [3.255, 6.566, 0.0], [0.0, 0.0, 30.8]], "fractional_positions": {"H": "0.2540 0.0393 0.7720; 0.7440 0.3398 0.7674; 0.9676 0.5566 0.2326; 0.4574 0.8571 0.2280", "O": "0.3989 0.9810 0.7590; 0.7910 0.2174 0.7504; 0.1494 0.3609 0.7298; 0.3990 0.5364 0.7216; 0.7294 0.8731 0.7190; 0.1207 0.9032 0.7011; 0.7934 0.5406 0.6830; 0.3533 0.0776 0.6738; 0.7000 0.2004 0.6668; 0.0956 0.6001 0.6429; 0.4483 0.7241 0.6321; 0.0049 0.2446 0.6246; 0.6916 0.8924 0.6091; 0.4130 0.2696 0.5948; 0.0952 0.9163 0.5813; 0.6543 0.4416 0.5749; 0.0136 0.5617 0.5626; 0.3971 0.9633 0.5402; 0.7521 0.0907 0.5282; 0.3125 0.6131 0.5215; 0.9943 0.2612 0.5071; 0.7172 0.6353 0.4929; 0.3990 0.2833 0.4785; 0.9594 0.8058 0.4718; 0.3143 0.9333 0.4598; 0.6980 0.3347 0.4374; 0.0572 0.4549 0.4251; 0.6163 0.9801 0.4187; 0.2987 0.6269 0.4052; 0.0200 0.0041 0.3909; 0.7066 0.6519 0.3754; 0.2632 0.1724 0.3679; 0.6159 0.2964 0.3571; 0.0116 0.6962 0.3332; 0.3582 0.8191 0.3262; 0.9182 0.3560 0.3170; 0.5907 0.9934 0.2989; 0.9819 0.0234 0.2811; 0.3124 0.3602 0.2784; 0.5621 0.5357 0.2703; 0.9205 0.6791 0.2496; 0.3125 0.9154 0.2410", "Zr": "0.5055 0.1965 0.7189; 0.0431 0.6581 0.7056; 0.4757 0.7717 0.7036; 0.9967 0.2135 0.6941; 0.8071 0.5827 0.6141; 0.3335 0.0310 0.6050; 0.7655 0.1327 0.6014; 0.2971 0.5807 0.5908; 0.1122 0.9506 0.5111; 0.6394 0.3962 0.5023; 0.0720 0.5002 0.4976; 0.5993 0.9460 0.4889; 0.4145 0.3159 0.4091; 0.9461 0.7639 0.3986; 0.3782 0.8655 0.3950; 0.9045 0.3139 0.3858; 0.7148 0.6833 0.3059; 0.2356 0.1248 0.2964; 0.6683 0.2386 0.2944; 0.2061 0.6999 0.2811"}}, "run_times": ["a crystal's r²SCAN+rVV10 relaxation in VASP, with steps from PET-MAD (12 atoms): 274 s on 16 vCPUs (AMD EPYC).", "a search of the faces with the learned potential PET-MAD, 5 runs (60 to 66 atoms): 151 to 278 s each on 16 vCPUs (AMD EPYC, Intel Xeon).", "a film's r²SCAN+rVV10 relaxation in VASP, with steps from PET-MAD, 4 runs (60 to 66 atoms): 602 to 965 s each on 16 vCPUs (AMD EPYC, Intel Xeon).", "relaxations with the learned potential PET-MAD, 3 runs (60 to 66 atoms): 35 to 57 s each on 8 vCPUs (AMD EPYC, Intel Xeon).", "a film's single points in VASP, in r²SCAN+rVV10, r²SCAN, PBEsol and the LDA, with Bader's charges by critic2, 2 runs (60 to 66 atoms): 1,135 to 1,429 s each on 16 vCPUs (AMD EPYC).", "a film's one-shot HSE06 single point in VASP, after one in r²SCAN+rVV10, 2 runs (60 to 66 atoms): 1,290 to 1,575 s each on 16 vCPUs (AMD EPYC, Intel Xeon).", "a crystal's single points in VASP, in r²SCAN+rVV10, r²SCAN, PBEsol and the LDA, with Bader's charges by critic2 (12 atoms): 253 s on 8 vCPUs (AMD EPYC).", "a crystal's one-shot HSE06 single point in VASP, after one in r²SCAN+rVV10, 2 runs (12 atoms): 197 to 276 s each on 8 vCPUs (AMD EPYC).", "a crystal's single points in VASP, in r²SCAN+rVV10, r²SCAN, PBEsol and the LDA, with Bader's charges by critic2 (12 atoms): 179 s on 16 vCPUs (AMD EPYC).", "a molecule's r²SCAN+rVV10 relaxation in VASP, and its single points in the other functionals (3 atoms): 457 s on 16 vCPUs (AMD EPYC)."]}